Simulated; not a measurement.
{"formula": "Cs2Mg(SeO4)2·6H2O", "space_group": "P2_1/c", "property": "relaxed structure and formation energy", "method": {"name": "r²SCAN", "program": "dft", "known_error": "On oxides and halides in our tests, it missed measured formation enthalpies by 0.07 eV per atom and volumes by 1% on average. Its competing phases and elements may have used any of our builds. Put on one zero, their energies agreed within 0.13 meV per atom in nine of ten, but about one magnetic run in fifty ended in another state."}, "notes": ["A learned potential took the relaxation's first steps, and DFT finished it. No distortion of lower symmetry was looked for, except any that an order of spins or orbitals brings, so the crystal may be unstable against one.", "The hull is built from a list of measured and predicted phases of these elements, in the same method. Most of those were relaxed by a learned potential and then loosely by DFT, which in a few left the potential's cell as it was.", "The formation energy leaves out zero-point energy, which matters with so much hydrogen.", "A label such as H1 counts that element's sites, in the structure's order.", "Our list of phases has no other structure of this formula, so none was compared.", "The gap in r²SCAN is typically 20 to 30% too narrow, by our tests."], "structure": {"cell": {"a": 6.476, "b": 12.998, "c": 9.48, "beta": 106.08}, "sites": [["Cs", "4e", 0.3479, 0.1486, 0.6334], ["Mg", "2a", 0, 0, 0], ["H", "4e", 0.011, 0.6799, 0.6489], ["H", "4e", 0.0741, 0.5939, 0.768], ["H", "4e", 0.0909, 0.1276, 0.2327], ["H", "4e", 0.3134, 0.0943, 0.2055], ["H", "4e", 0.3138, 0.6352, 0.5219], ["H", "4e", 0.3331, 0.5582, 0.4017], ["Se", "4e", 0.2595, 0.6447, 0.1012], ["O", "4e", 0.0067, 0.1062, 0.8347], ["O", "4e", 0.0403, 0.6859, 0.1411], ["O", "4e", 0.16, 0.1061, 0.1579], ["O", "4e", 0.1972, 0.5726, 0.9531], ["O", "4e", 0.2852, 0.5632, 0.4909], ["O", "4e", 0.4047, 0.7439, 0.0779], ["O", "4e", 0.4068, 0.5751, 0.2385]], "relaxed_in": "r²SCAN", "before_relaxation": {"source": "a calculated one from the Materials Project", "space_group": "P2_1/c", "cell": {"a": 6.44, "b": 12.97, "c": 9.454, "beta": 106.07}, "sites": [["Cs", "4e", 0.3484, 0.1484, 0.6332], ["Mg", "2a", 0, 0, 0], ["H", "4e", 0.0085, 0.6799, 0.6497], ["H", "4e", 0.0732, 0.5931, 0.7697], ["H", "4e", 0.0904, 0.1292, 0.2322], ["H", "4e", 0.3148, 0.0949, 0.2041], ["H", "4e", 0.3162, 0.6356, 0.5239], ["H", "4e", 0.3364, 0.5578, 0.4032], ["Se", "4e", 0.2585, 0.6451, 0.1024], ["O", "4e", 0.0075, 0.1056, 0.8336], ["O", "4e", 0.038, 0.687, 0.1433], ["O", "4e", 0.16, 0.1069, 0.1571], ["O", "4e", 0.1947, 0.5722, 0.9535], ["O", "4e", 0.2874, 0.5633, 0.4925], ["O", "4e", 0.4054, 0.7445, 0.0784], ["O", "4e", 0.4077, 0.575, 0.2403]]}}, "values": {"formation_energy_eV_per_atom": -1.285, "energy_above_hull_meV_per_atom": 0, "cohesive_energy_eV_per_atom": 3.73, "band_gap_eV": 4.91, "gap_is_direct": true, "least_direct_gap_eV": 4.91, "density_g_per_cm3": 2.96, "volume_Å3_per_atom": 12.37, "magnetic_order": "none", "dimensions_of_bonding": 3, "is_polar": false, "nearest_neighbours_Å": {"H–O": 0.98, "Se–O": 1.64, "Mg–O": 2.05, "Cs–O": 3.06}, "neighbours": {"Cs": "9 O at 3.06 to 3.54 Å [1 more O at 3.86 Å]", "Mg": "6 O (2 at 2.05, 2 at 2.09 and 2 at 2.10 Å) [MgO₆ octahedron]", "H1, H3, H4 and H6": "1 O at 0.98 Å, facing 1 O at 1.75 to 1.81 Å (O–H···O 169 to 173°)", "H2 and H5": "1 O at 0.98 Å, facing 1 O at 1.71 to 1.74 Å (O–H···O 171 to 175°)", "Se": "4 O (1 at 1.64, 2 at 1.65 and 1 at 1.66 Å) [SeO₄ tetrahedron]", "O1 and O3": "2 H at 0.98 Å (105 to 109° apart), 1 Mg at 2.09 to 2.10 Å and 1 Cs at 3.34 to 3.44 Å", "O2 and O7": "1 Se at 1.65 to 1.66 Å and 1 Cs at 3.06 to 3.12 Å", "O4": "1 Se at 1.64 Å and 3 Cs (1 at 3.35, 1 at 3.42 and 1 at 3.54 Å)", "O5": "2 H at 0.98 Å (104° apart) and 1 Mg at 2.05 Å", "O6": "1 Se at 1.65 Å and 2 Cs at 3.10 and 3.15 Å"}, "shortest_distances_of_other_pairs_Å": {"Cs–Se": 3.81}, "lowest_mixture_of_other_formulas": [{"formula": "MgSeO4·5H2O", "space_group": "P-1", "share_of_atoms": 0.677, "formation_energy_eV_per_atom": -1.21, "structure_is_by_analogy": true}, {"formula": "Cs2SeO4", "space_group": "Pnma", "share_of_atoms": 0.226, "formation_energy_eV_per_atom": -1.561, "structure_is_from": "the Materials Project"}, {"formula": "H2O", "space_group": "Cmc2_1", "share_of_atoms": 0.097, "formation_energy_eV_per_atom": -1.045, "structure_is_from": "the Materials Project"}], "energy_above_that_mixture_meV_per_atom": -12}, "measured": ["Measured at an unlisted temperature: a = 6.473 Å, b = 13.037 Å, c = 9.513 Å and β = 106.24° (Euler et al., Zeitschrift für Kristallographie - New Crystal Structures 218, 405, 2003; COD 8100515). The relaxed volume is 0.5% smaller. In the measured cell, the relaxed fractional coordinates put every atom but H within 0.05 Å of its measured place, and every H within 0.31 Å. A measured place of H is often rough, above all where it was found with X-rays, which hardly see H and put it too near the atom that it is bonded to."], "notes_on_the_results": {"notes": ["The formation energy is relative to bcc Cs, hcp Mg, H₂ molecules, trigonal Se and O₂ molecules.", "The relaxed crystal is itself among the listed phases, one from the Materials Project, and the Materials Project or the COD lists a sample in its space group.", "No moments survive from a start with parallel spins.", "The band gap is direct, at Γ. The valence bands are as high at a point near k = (0.32, 0.06, −0.4), to within 0.01 eV. Here k is in the reciprocal axes of the conventional cell."]}, "run_times": {"relaxation_and_ground_state": ["The learned potential PET-MAD, first guess at the structure, which DFT may not use (62 atoms): 16 s on 4 vCPUs (AMD EPYC).", "r²SCAN single point, 2 runs (62 atoms): 19 s (48 k-points) and 28 s (12 k-points, spin-polarised) on 16 vCPUs (AMD EPYC).", "r²SCAN relaxation (62 atoms, 12 k-points, 5 steps): 18 s on 16 vCPUs (AMD EPYC).", "r²SCAN single point with band energies, 2 runs (62 atoms, 12 k-points): 19 s (bands at 15 k-points) and 43 s (bands at 69 k-points) on 16 vCPUs (AMD EPYC).", "Together these used 35 vCPU-minutes."]}}